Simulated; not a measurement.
{"title": "Dissociative adsorption, on bare Pd(111): N₂H₄ dissociates at a bond to H", "sort": "dissociative adsorption", "process": "Steps of this sort occur in chemical vapour and atomic layer deposition. These molecules and this surface are one of many combinations that were calculated for comparison, and need not be a working process.", "equation": "N₂H₄ → NHNH₂* + H*", "notation": "A star marks what is bound to the surface.", "surface": "bare Pd(111)", "molecules": ["N₂H₄, hydrazine"], "series": [{"series": "on several surfaces: N₂H₄ dissociates at a bond to H", "what_changes": "the surface", "here": "bare Pd(111)"}, {"series": "on bare Pd(111): HY dissociates at a bond to H", "what_changes": "the molecule HY", "here": "N₂H₄"}], "method": {"slab": "The slab was cut from the bulk crystal, with 4 atomic layers. The lowest 2 are held at the bulk's places. The cell has r²SCAN+rVV10's own lattice constants. For this record DFT relaxed all but the 32 held atoms of the slab's 64 (Pd₆₄), in a periodic cell of 11.00 by 11.00 Å at 120° (1.05 nm²) that is 22.5 Å high.", "dft": "Plane-wave PAW DFT in our DFT code, with a cutoff of 510 eV (around which the plane waves fade out), a 3×3 mesh of k-points shifted from Γ by 0.5 and 0.5 of a step, Gaussian smearing of 0.2 eV and a dipole correction. Each gas is one molecule in a box, at the same cutoff. Structures were converged on r²SCAN+rVV10's own forces, to 0.03 eV/Å unless a doubt says otherwise, by our optimiser, in which a learned potential only chooses the next point. Each energy is then a single point with a search for lower electronic states, magnetic ones included. That search keeps the metal's magnetic order.", "search": "Paths were searched with the potential PET-MAD (PET-MAD-S 1.6, learned from r²SCAN without spin), with D3(BJ) added. From 2 choices of reacting atoms it relaxed 220 poses with the bonds half made, tried to climb from 33 of them to saddles, and drove the bonds from 20 other starts, and found 52 paths, repeats included. The choices were of these sorts: over one Pd atom; with the molecule's H brought to a Pd atom bonded to nine Pd, and its N to a Pd atom bonded to nine Pd. A second learned potential made 152 further searches for saddles and relaxed 200 poses of the adsorbed gas. 9 of the lowest paths were then tried in DFT. The record gives one that runs downhill from the gas if there is one, and otherwise the lowest, preferring those without side reactions. Each saddle has a negative curvature in DFT, and was followed down on both sides. A lower path, or another reaction altogether, may exist. Any barrier between the gas and the path's start wasn't searched for in DFT. For the product, DFT also began from a like step's form, with this step's elements put in and relaxed on a learned potential.", "zero_point_terms": "They are harmonic, from the vibrations of 7 atoms at and around the reacting bonds, with all the others held. Each is for r²SCAN+rVV10's own states, and needn't suit a method whose value is between others."}, "known_errors": ["This sort of step missed our check against measurements. Against 10 barriers from the gas to the dissociation of H₂, CH₄ and NH₃ on elemental metals, derived from experiments, r²SCAN+rVV10 was off by 0.34 eV on average (55% of their mean size), and too low in 9. Of 24 differences over 0.3 eV between those cases, r²SCAN+rVV10 had the right sign in 24, and was off by 0.26 eV (35%) on average. Most of the references are for a rigid face, where ours relaxes. That of H₂ on Ru is on the way in from the gas, where ours is a later saddle. No precursor was checked.", "In 97 random steps of this kind, searched with one potential, a second search with twice the tries found a path more than 0.1 eV lower, or one with no barrier, in 16, where barriers averaged 0.9 eV. Three slower ones hadn't ended, and neither search can find a mechanism that wasn't among its routes.", "On our structures, mostly of non-metals, VASP's single points repeated 133 of r²SCAN+rVV10's barriers to 0.008 eV on average (1% of their mean size), and 159 reaction energies to 0.012 eV (1%). A finer k-mesh moved such values by under 0.01 eV on average (under 1%), and by 0.17 eV at most.", "Energies are electronic ones, extrapolated to no smearing, with no zero-point, thermal or entropy terms and no spin–orbit coupling. They hold for this slab and coverage, and the slab's size wasn't varied for this case."], "doubts": ["Some of these results are doubtful; see the notes after them."], "reacting_bonds": {"site_and_mechanism": "over one Pd atom (as the search began, since a pair that it drew together doesn't meet on the path)", "bonds_to_break": ["H67–N65"], "pairs_that_the_search_drew_together": ["H67–Pd53", "N65–Pd53"]}, "outcome": "One saddle was found on the path.", "values": [{"quantity": "barrier", "definition": "The energy of the saddle less that of the path's start.", "eV": {"r²SCAN+rVV10": 1.05, "rev-vdW-DF2": 0.91, "RPBE": 1.01}, "agreement": "The slab's 2 methods with dispersion span 0.14 eV, or 13% of r²SCAN+rVV10's value.", "zero_point_term_to_add_eV": {"r²SCAN+rVV10": -0.23}}, {"quantity": "saddle's energy from the gas", "definition": "The energy of the saddle less that of the reactants apart. It's negative where the saddle lies below the gas's level.", "eV": {"r²SCAN+rVV10": -0.27, "rev-vdW-DF2": -0.27, "RPBE": 0.75}, "zero_point_term_to_add_eV": {"r²SCAN+rVV10": -0.16}}, {"quantity": "reverse barrier", "definition": "The energy of the saddle less that of the path's end.", "eV": {"r²SCAN+rVV10": 1.04, "rev-vdW-DF2": 0.92, "RPBE": 0.97}, "agreement": "The slab's 2 methods with dispersion span 0.12 eV, or 12% of r²SCAN+rVV10's value.", "zero_point_term_to_add_eV": {"r²SCAN+rVV10": -0.06}}, {"quantity": "adsorption energy", "definition": "The energy of the path's start less that of the reactants apart. It's negative where the gas binds, before it reacts. Only places near the reacting sites were searched.", "eV": {"r²SCAN+rVV10": -1.32, "rev-vdW-DF2": -1.18, "RPBE": -0.25}, "zero_point_term_to_add_eV": {"r²SCAN+rVV10": 0.07}}, {"quantity": "reaction energy", "definition": "The energy of the path's end less that of the reactants apart. It's negative where the step releases energy. The product is the minimum in which this path ends, and may not be the lowest.", "eV": {"r²SCAN+rVV10": -1.31, "rev-vdW-DF2": -1.19, "RPBE": -0.21}, "zero_point_term_to_add_eV": {"r²SCAN+rVV10": -0.1}}, {"quantity": "reaction energy to the lowest product found", "definition": "The same equation's energy, to the lowest product found, which DFT relaxed from a form that this or a like step had reached. This case's series take this value. In it N65 is bonded to H68, N66, Pd52 and Pd53; H67 is bonded to Pd60, Pd55 and Pd56. It's the lower of the two in r²SCAN+rVV10, but in RPBE the product of the plain reaction energy lies lower.", "eV": {"r²SCAN+rVV10": -1.37, "rev-vdW-DF2": -1.29, "RPBE": -0.15}}], "rate_constants": {"about": "log₁₀ of rates in s⁻¹ over one saddle at one site, by harmonic transition-state theory. Each takes its method's energies, and r²SCAN+rVV10's quantum vibrations of the atoms that the zero-point terms cover, with those under 50 cm⁻¹ raised to that. The spread is that of the methods with dispersion. It isn't the whole error, since tunnelling, other paths, anharmonic motion and the other atoms' entropy are left out. None is given where a barrier is too low for the theory, or from a molecule that the method binds by under 3kT. They haven't been checked against measurements, and aren't rates of growth or etching.", "tables": [{"of": "From the gas over the saddle. It's for a free site and an ideal gas at 1 Torr, and holds while adsorbed molecules mostly desorb again. None is given where they would mostly fill the site.", "rates": [{"celsius": 300, "log10_per_second": {"r²SCAN+rVV10": 4.8, "rev-vdW-DF2": 4.8, "RPBE": -4.2}, "spread_in_decades": 0.0}, {"celsius": 400, "log10_per_second": {"r²SCAN+rVV10": 4.3, "rev-vdW-DF2": 4.3, "RPBE": -3.4}, "spread_in_decades": 0.0}]}, {"of": "From the path's start over the saddle. The molecule can desorb instead, so this doesn't rank gases by how readily they react.", "rates": [{"celsius": 100, "log10_per_second": {"r²SCAN+rVV10": 1.5, "rev-vdW-DF2": 3.3, "RPBE": 2.0}, "spread_in_decades": 1.8}, {"celsius": 200, "log10_per_second": {"r²SCAN+rVV10": 3.9, "rev-vdW-DF2": 5.3, "RPBE": 4.3}, "spread_in_decades": 1.4}, {"celsius": 300, "log10_per_second": {"r²SCAN+rVV10": 5.5, "rev-vdW-DF2": 6.6, "RPBE": 5.8}, "spread_in_decades": 1.1}, {"celsius": 400, "log10_per_second": {"r²SCAN+rVV10": 6.6, "rev-vdW-DF2": 7.6, "RPBE": 6.9}, "spread_in_decades": 1.0}]}, {"of": "Backwards from the path's end over the saddle.", "rates": [{"celsius": 100, "log10_per_second": {"r²SCAN+rVV10": -0.5, "rev-vdW-DF2": 1.2, "RPBE": 0.6}, "spread_in_decades": 1.7}, {"celsius": 200, "log10_per_second": {"r²SCAN+rVV10": 2.4, "rev-vdW-DF2": 3.8, "RPBE": 3.3}, "spread_in_decades": 1.4}, {"celsius": 300, "log10_per_second": {"r²SCAN+rVV10": 4.3, "rev-vdW-DF2": 5.4, "RPBE": 5.0}, "spread_in_decades": 1.1}, {"celsius": 400, "log10_per_second": {"r²SCAN+rVV10": 5.7, "rev-vdW-DF2": 6.6, "RPBE": 6.3}, "spread_in_decades": 0.9}]}]}, "notes": ["In rev-vdW-DF2 the atoms' moments differ much from r²SCAN+rVV10's in the surface before the step, the path's start, the saddle and the path's end.", "In RPBE the atoms' moments differ much from r²SCAN+rVV10's in the surface before the step, the path's start, the saddle and the path's end."], "states": {"about": "All of these are r²SCAN+rVV10's, unless a key names another method. An atom's number is its place in the cell, and a bonded neighbour is any atom within about 1.3 times the sum of the covalent radii, which at a saddle can be a mere contact. Energies count from the surface before the step, with any arriving gas far away. An imaginary wavenumber is from DFT's curvature along a direction that the optimiser's model gave, so its size is a lower limit. Stiff vibrations are the harmonic ones above 1300 cm⁻¹, of the atoms around the reacting bonds alone. Atoms' moments are Hirshfeld's. Where a molecule has no bound empty level, its LUMO is a state of its box. A d band's centre is taken from 10 eV below the Fermi level to 5 eV above. The dipole is the whole cell's, and is positive where its positive end is on top.", "in_order": [{"state": "the surface before the step", "is": "a minimum", "bonded_neighbours_Å": {"Pd53": "9 Pd at 2.75 to 2.76"}, "bader_charges_e": {"Pd53": -0.04}, "moments_muB": {"cell": 25.02, "Pd53": 0.33}, "work_function_eV": 5.27, "d_band_centres_from_the_fermi_level_eV": {"Pd53": -1.94}, "cell's_moment_by_method_muB": {"r²SCAN+rVV10": 25.0, "rev-vdW-DF2": 0.0, "RPBE": 0.0}, "dipole_e_Å": 0.0}, {"state": "the arriving gas", "is": "a molecule of N₂H₄", "lengths_Å": {"H67–N65": 1.02}, "stiff_vibrations_per_cm": [1305, 1338, 1673, 1686, 3441, 3453, 3547, 3556], "bonded_neighbours_Å": {"N65": "H68 1.01, H67 1.02, N66 1.43", "H67": "N65 1.02"}, "bader_charges_e": {"N65": -0.69, "H67": 0.33}, "homo_lumo_gap_eV": {"r²SCAN+rVV10": 5.77}}, {"state": "the path's start", "is": "a minimum", "energy_eV": -1.32, "lengths_Å": {"H67–N65": 1.02, "H67–Pd53": 2.6, "N65–Pd53": 2.22}, "stiff_vibrations_per_cm": [1383, 1604, 1616, 3378, 3390, 3479, 3489], "bonded_neighbours_Å": {"Pd53": "N65 2.22, 9 Pd at 2.74 to 2.82", "N65": "H68 1.02, H67 1.02, N66 1.45, Pd53 2.22", "H67": "N65 1.02"}, "bader_charges_e": {"Pd53": 0.09, "N65": -0.69, "H67": 0.41, "sum over the atoms from the gas": 0.23}, "moments_muB": {"cell": 24.77, "Pd53": 0.35, "N65": 0.04, "H67": 0.0}, "work_function_eV": 3.85, "dipole_e_Å": 0.82, "other_bonds_since_the_reactants": "Pd52–N66 formed"}, {"state": "the saddle", "is": "a saddle", "energy_eV": -0.27, "lengths_Å": {"H67–N65": 1.61, "H67–Pd53": 2.35, "N65–Pd53": 2.05}, "imaginary_wavenumber_per_cm": 779, "stiff_vibrations_per_cm": [1305, 1376, 1597, 3405, 3415, 3507], "bonded_neighbours_Å": {"Pd53": "N65 2.05, 9 Pd at 2.75 to 2.83", "N65": "H68 1.02, N66 1.42, Pd53 2.05", "H67": "Pd49 1.62"}, "bader_charges_e": {"Pd53": 0.17, "N65": -0.6, "H67": 0.17, "sum over the atoms from the gas": 0.1}, "moments_muB": {"cell": 22.82, "Pd53": 0.08, "N65": -0.03, "H67": -0.01}, "work_function_eV": 4.27, "dipole_e_Å": 0.58, "other_bonds_since_the_reactants": "Pd49–H67 and Pd52–N66 formed"}, {"state": "the path's end", "is": "a minimum", "energy_eV": -1.31, "lengths_Å": {"H67–N65": 3.65, "H67–Pd53": 3.29, "N65–Pd53": 2.03}, "stiff_vibrations_per_cm": [1459, 1605, 3356, 3407, 3510], "bonded_neighbours_Å": {"Pd53": "N65 2.03, 9 Pd at 2.72 to 2.84", "N65": "H68 1.03, N66 1.41, Pd53 2.03", "H67": "Pd50 1.79, Pd49 1.80, Pd54 1.80"}, "bader_charges_e": {"Pd53": 0.18, "N65": -0.53, "H67": -0.12, "sum over the atoms from the gas": -0.11}, "moments_muB": {"cell": 22.84, "Pd53": 0.1, "N65": -0.04, "H67": 0.0}, "work_function_eV": 4.52, "dipole_e_Å": 0.43, "other_bonds_since_the_reactants": "Pd49–H67, Pd50–H67, Pd52–N66 and Pd54–H67 formed"}]}, "structures": {"about": "Positions in Å of the reacting groups and the atoms that hold them, with the vacuum along +z. The slab is periodic in its plane, so two bonded atoms may be printed a cell apart. The minima and saddles are r²SCAN+rVV10's.", "the path's start": "Pd49 -0.03 6.37 12.69; Pd50 -1.37 8.74 12.73; Pd52 1.37 3.95 12.78; Pd53 2.79 6.37 12.79; Pd54 1.38 8.74 12.73; N65 2.23 5.87 14.88; N66 1.87 4.47 14.89; H67 1.38 6.42 14.96; H68 2.87 6.10 15.64; H69 1.23 4.25 15.64; H70 2.73 3.93 15.00", "the saddle": "Pd49 -0.02 6.39 12.76; Pd50 -1.37 8.74 12.73; Pd52 1.41 3.95 12.79; Pd53 2.79 6.33 12.80; Pd54 1.40 8.74 12.74; N65 2.14 5.95 14.71; N66 1.69 4.61 14.80; H67 0.86 6.70 14.08; H68 2.88 6.13 15.38; H69 0.76 4.57 15.22; H70 2.34 4.00 15.28", "the path's end": "Pd49 -0.04 6.34 12.73; Pd50 -1.41 8.75 12.76; Pd52 1.39 3.96 12.80; Pd53 2.76 6.31 12.85; Pd54 1.40 8.75 12.76; N65 2.59 5.69 14.78; N66 1.71 4.59 14.80; H67 -0.01 7.95 13.54; H68 3.51 5.30 14.99; H69 0.80 4.89 15.13; H70 2.06 3.79 15.32"}, "notes_on_the_results": {"doubts": ["r²SCAN+rVV10 makes this slab magnetic, which is probably an artefact of the functional, and an adsorbate that quenches its moments pays for that."]}, "run_times": ["search for the step's paths with the learned potential PET-MAD and D3(BJ) (70 atoms): 1,564 s on 16 vCPUs (AMD EPYC).", "first guesses at the step's saddles with the learned potential PET-MAD and D3(BJ) (70 atoms): 321 s on 16 vCPUs (AMD EPYC).", "searches for saddles and their ends with a learned potential, and not DFT, 3 runs (70 atoms): 12 to 117 s each on one shared H100.", "turning groups about their bonds, with no energies: 2 s on 4 vCPUs (Intel Xeon).", "relaxations with a learned potential, and not DFT, 2 runs (70 atoms): 26 to 43 s each on one shared H100.", "checks of the proposed structures with the learned potential PET-MAD and D3(BJ), 2 runs (70 atoms): 19 to 69 s each on 8 vCPUs (AMD EPYC, Intel Xeon).", "r²SCAN+rVV10 relaxation in our DFT code, with the learned potential PET-MAD choosing the steps, 11 runs (64 to 70 atoms): 377 to 1,912 s each on 16 vCPUs (AMD EPYC, AMD EPYC 9755, Intel Xeon).", "r²SCAN+rVV10 single point in our DFT code, with a search for lower electronic states, 14 runs (64 to 70 atoms): 309 to 1,238 s each on 16 vCPUs (AMD EPYC, AMD EPYC 9755, Intel Xeon, Intel Xeon 6975P-C).", "r²SCAN+rVV10 relaxation of a molecule in our DFT code, with the learned potential PET-MAD choosing the steps (6 atoms): 12 s on 8 vCPUs (AMD EPYC).", "r²SCAN+rVV10 single point of a molecule in our DFT code, with a search for lower electronic states (6 atoms): 12 s on 8 vCPUs (AMD EPYC).", "r²SCAN+rVV10 search for saddles and their ends in our DFT code, with the learned potential PET-MAD choosing the steps (70 atoms): 13,154 s on 16 vCPUs (Intel Xeon).", "search for the lowest product with the learned potential PET-MAD and D3(BJ) (70 atoms): 335 s on 16 vCPUs (AMD EPYC).", "rev-vdW-DF2 single point in our DFT code, with a search for lower electronic states, 2 runs (64 to 70 atoms): 165 to 330 s each on 16 vCPUs (AMD EPYC, Intel Xeon 6975P-C).", "RPBE single point in our DFT code, with a search for lower electronic states, 2 runs (64 to 70 atoms): 376 to 388 s each on 16 vCPUs (AMD EPYC 9755, Intel Xeon).", "rev-vdW-DF2 single point of a molecule in our DFT code, with a search for lower electronic states (6 atoms): 9 s on 8 vCPUs (AMD EPYC).", "RPBE single point of a molecule in our DFT code, with a search for lower electronic states (6 atoms): 5 s on 8 vCPUs (AMD EPYC).", "rev-vdW-DF2 single points on 3 structures in our DFT code, with a search for lower electronic states (70 atoms): 1,081 s on 16 vCPUs (Intel Xeon Platinum 8488C).", "RPBE single points on 3 structures in our DFT code, with a search for lower electronic states (70 atoms): 1,315 s on 16 vCPUs (Intel Xeon 6975P-C).", "r²SCAN+rVV10 force constants by finite differences in our DFT code, 4 runs (64 to 70 atoms): 639 to 3,028 s each on 16 vCPUs (AMD EPYC, Intel Xeon, Intel Xeon 6975P-C).", "r²SCAN+rVV10 force constants by finite differences in our DFT code (6 atoms): 61 s on 8 vCPUs (AMD EPYC)."]}